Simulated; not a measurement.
{"formula": "Sn3TeSe8", "space_group": "R-3m", "property": "optical response and colour of a metal", "method": {"name": "r²SCAN+rVV10", "program": "dft", "known_error": "In our tests on 21 metals, its reflectance near 633 nm missed the measured one by 4 percentage points in the median, but by 19 to 28 in copper, TiN and AuAl₂, and in an earlier test by 38 in VN."}, "notes": ["The spectrum is that of independent particles, without local fields or spin–orbit coupling. The free electrons' damping isn't calculated, but taken as 0.1 eV. The transitions between bands are smeared by 0.1 eV, and their lifetimes, which would smooth peaks and dips, are left out.", "A reflectance is a flat surface's at normal incidence, and the colour is that of its mirror reflection in daylight. They and ε are means over polarisations. The film is free-standing and has that mean ε, and the sunlight is AM1.5G. The sphere is far smaller than the wavelength, and a value for a range is a mean over photon energy. The dip is the lowest clear local minimum from 390 to 750 nm, and its place is only rough.", "Local fields would change ε most for light polarised perpendicular to its layers."], "caution": "Some of these results are doubtful; see the notes after them.", "structure": {"cell": {"a": 7.705, "c": 18.905}, "sites": [["Sn", "9d", 0.5, 0, 0.5], ["Te", "3b", 0, 0, 0.5], ["Se", "6c", 0, 0, 0.2492], ["Se", "18h", 0.1618, 0.8382, 0.0815]], "relaxed_in": "r²SCAN+rVV10", "starting_structure": "a calculated one from the Alexandria database"}, "values": {"unscreened_plasma_energy_of_free_electrons_eV": null, "polarisation_of_plasmon_and_onset": "none, as they are those of the mean ε", "lowest_plasmon_eV": null, "interband_onset_eV": 1.1, "reflectance_percent": {"450 nm": 42, "550 nm": 37, "633 nm": 35, "650 nm": 35}, "permittivity_at_633_nm": {"ε1": 13, "ε2": 5.3}, "dip_in_reflectance": {"wavelength_nm": 670, "reflectance_percent": 34}, "interband_ε2": {"0.5 eV": 0.0, "0.75 eV": 0.01, "1 eV": 0.13, "1.25 eV": 6.6, "1.5 eV": 7.7, "2 eV": 5.4, "3 eV": 15, "5 eV": 9.9}, "colour_CIELAB": {"L*": 67, "a*": -1, "b*": -6, "C*": 6}, "sunlight_absorbed_by_an_opaque_piece_percent": 62, "daylight_through_a_10_nm_film_percent": 42, "width_of_hyperbolic_range_eV": 0.0, "absorption_of_a_small_sphere_in_water_um2_per_um3": {"400 to 700 nm": 5.8, "700 to 1350 nm": 2.0}, "mean_interband_ε2_from_800_to_2500_nm": 2.8}, "ground_state": {"method": "r²SCAN+rVV10", "program": "dft", "energy_above_hull_meV_per_atom": 14, "magnetic_order": "none"}, "notes_on_the_results": {"notes": ["In this method it is a semimetal, whose few free carriers depend on how the Fermi level is smeared. Their plasma energy comes out about 0.3 eV, which is too rough to count as a value, and the plasmon gets none either.", "Up to 8 eV, the mean ε₂ of the transitions between bands has local peaks of 8.3 at 1.4 eV and 19 at 3.4 eV. It first reaches 1 at 1.10 eV.", "The absorption of a small sphere of it in water has no strong, clear peak between 0.5 and 5 eV, but rises to 42 μm² per μm³ by 5 eV. The sphere's plasmon needs ε₁ near −3.5 and a small ε₂.", "From 4.92 eV to 5.95 eV, ε₁ is negative for one polarisation and positive for another. But to count as hyperbolic it has to be larger in size than ε₂ in both, and no such range is 0.05 eV wide. Within that stretch it comes nearest at 5.52 eV, where ε is −1.7 + 8.7i across c and 3.5 + 12i along c.", "The remaining notes are on the crystal's structure and ground state.", "The crystal's relaxation began in space group C2/m with 12 atoms in the primitive cell, and ended within 0.03 Å of the higher symmetry of space group R-3m.", "The ground state's bands, in r²SCAN+rVV10, touch or overlap only slightly, and that functional can close a real gap."]}, "run_times": {"this_property": ["r²SCAN+rVV10 single point with independent-particle optics (12 atoms, 192 k-points, 89 empty bands): 35 min on 16 vCPUs (AMD EPYC)."]}}